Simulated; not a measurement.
{"series": "Si(CH3)3(OH)* → Si(CH3)3* + OH*, on the clean faces of conductors", "what_changes": "the face", "about": "These values are gathered from the members' own records, and the series may have further members that aren't given here. A pair of members is compared in the methods that have both. The methods disagree on it if two put it in opposite orders, each by more than any stated margin, and it's otherwise too close to tell if one is within that margin. Signs are counted likewise. A percentage is null where the mean size is within the margin. Agreement between methods doesn't show that they're right.", "quantities": [{"quantity": "the reaction's energy, in eV", "methods_and_checks": ["Plane-wave PAW DFT. rev-vdW-DF2 made the structures and vibrations, from starts that learned potentials proposed, and r²SCAN+rVV10, optB88-vdW and RPBE are single points on those structures. optB88-vdW is close kin to rev-vdW-DF2, so their agreement shows little, and RPBE has no dispersion, so it binds large fragments too weakly. A star marks what is adsorbed. Each fragment is alone in its cell on a clean face, where a film that grows is crowded and rough. Energies are electronic, with no zero-point energy unless they say so. Against 9 binding energies of H, O and small molecules on Ru, Rh and Ir, derived from measurements, the mean absolute error was 0.33 eV (29% of the mean size) in rev-vdW-DF2, 0.49 (43%) in r²SCAN+rVV10, 0.33 (29%) in optB88-vdW and 0.29 (25%) in RPBE. In rev-vdW-DF2, all of them were too strong. RPBE's error is mostly that of NH₃ and two alkanes, which it binds too weakly or not at all. In rev-vdW-DF2, 7 differences between them of over 0.2 eV (0.61 on average) were 25% off, and 100% had the right sign. So rev-vdW-DF2 missed our pass mark (0.2 eV and 25%, with differences under 50% off and 85% right in sign). Trends between faces are barely tested. No measured case had a halogen, a precursor or a large ligand, or was on Mo or a compound."], "members": [{"member": "Mo(110)", "note": "Si(CH3)3(OH)* is taken as it lands from the gas, with no full bond from its Si to the slab. A form with one may be much lower, and may be the one in which it lands on another face.", "rev-vdW-DF2": -0.76, "r²SCAN+rVV10": -0.88, "optB88-vdW": -0.6, "RPBE": -0.17}, {"member": "Ru(0001)", "note": "Si(CH3)3(OH)* is taken as it lands from the gas, with no full bond from its Si to the slab. A form with one may be much lower, and may be the one in which it lands on another face.", "rev-vdW-DF2": 0.01, "r²SCAN+rVV10": -0.13, "optB88-vdW": 0.23, "RPBE": 0.64}, {"member": "W(110)", "note": "Si(CH3)3(OH)* is taken as it lands from the gas, with no full bond from its Si to the slab. A form with one may be much lower, and may be the one in which it lands on another face.", "rev-vdW-DF2": -0.64, "r²SCAN+rVV10": -0.87, "optB88-vdW": -0.43, "RPBE": -0.07}], "agreement": {"margin": 0.05, "all methods but RPBE": {"on_each_member's_sign": {"agree": 2, "disagree": 1}, "on_each_pair's_order": {"agree": 2, "disagree": 0, "too_close_to_tell": 1}}, "all methods": {"on_each_member's_sign": {"agree": 2, "disagree": 1}, "on_each_pair's_order": {"agree": 2, "disagree": 0, "too_close_to_tell": 1}}, "r²SCAN+rVV10 against rev-vdW-DF2": {"on_each_member's_sign": {"agree": 2, "disagree": 0, "too_close_to_tell": 1}, "on_each_pair's_order": {"agree": 2, "disagree": 0, "too_close_to_tell": 1}, "mean_difference": -0.163, "mean_absolute_difference_as_percent_of_the_mean_size": 34.8, "mean_absolute_difference_in_changes_between_members_as_percent_of_their_mean_size": 14.3}, "optB88-vdW against rev-vdW-DF2": {"on_each_member's_sign": {"agree": 2, "disagree": 0, "too_close_to_tell": 1}, "on_each_pair's_order": {"agree": 3, "disagree": 0}, "mean_difference": 0.197, "mean_absolute_difference_as_percent_of_the_mean_size": 41.8, "mean_absolute_difference_in_changes_between_members_as_percent_of_their_mean_size": 7.8}, "RPBE against rev-vdW-DF2": {"on_each_member's_sign": {"agree": 2, "disagree": 0, "too_close_to_tell": 1}, "on_each_pair's_order": {"agree": 3, "disagree": 0}, "mean_difference": 0.597, "mean_absolute_difference_as_percent_of_the_mean_size": 127.0, "mean_absolute_difference_in_changes_between_members_as_percent_of_their_mean_size": 7.8}}}, {"quantity": "the barrier, as the rise from the reactants to the highest of them, the top and the products, in eV", "methods_and_checks": ["Plane-wave PAW DFT. rev-vdW-DF2 made the structures and vibrations, from starts that learned potentials proposed, and r²SCAN+rVV10, optB88-vdW and RPBE are single points on those structures. optB88-vdW is close kin to rev-vdW-DF2, so their agreement shows little, and RPBE has no dispersion, so it binds large fragments too weakly. A star marks what is adsorbed. Each fragment is alone in its cell on a clean face, where a film that grows is crowded and rough. Energies are electronic, with no zero-point energy unless they say so. Against 15 barriers of small molecules on Ru, Rh, Ir and NiAl, derived from measurements (three are those of functionals that match molecular beams, one of them RPBE), the mean absolute error was 0.41 eV (46% of the mean size) in rev-vdW-DF2, 0.50 (55%) in r²SCAN+rVV10, 0.35 (39%) in optB88-vdW and 0.16 (18%) in RPBE. On average rev-vdW-DF2 put the 7 from the gas 0.56 eV (77%) too low, the 5 splittings on the surface 0.29 eV (31%) too low and the 3 recombinations 0.28 eV (22%) too high. In rev-vdW-DF2, 29 differences between them of over 0.2 eV (0.87 on average) were 58% off, and 86% had the right sign. So rev-vdW-DF2 missed our pass mark (0.2 eV and 25%, with differences under 50% off and 85% right in sign). RPBE met it. Trends between faces are barely tested. No measured case had a halogen, a precursor or a large ligand, or was on Mo or a silicide."], "members": [{"member": "Mo(110)", "note": "Si(CH3)3(OH)* is taken as it lands from the gas, with no full bond from its Si to the slab. A form with one may be much lower, and may be the one in which it lands on another face.", "rev-vdW-DF2": 0.51, "r²SCAN+rVV10": 0.46, "optB88-vdW": 0.62, "RPBE": 1.01}, {"member": "Ru(0001)", "note": "Si(CH3)3(OH)* is taken as it lands from the gas, with no full bond from its Si to the slab. A form with one may be much lower, and may be the one in which it lands on another face.", "rev-vdW-DF2": 1.08, "r²SCAN+rVV10": 1.14, "optB88-vdW": 1.14, "RPBE": 1.47}, {"member": "W(110)", "note": "Si(CH3)3(OH)* is taken as it lands from the gas, with no full bond from its Si to the slab. A form with one may be much lower, and may be the one in which it lands on another face.", "rev-vdW-DF2": 0.62, "r²SCAN+rVV10": 0.57, "optB88-vdW": 0.72, "RPBE": 1.03}], "agreement": {"margin": 0.05, "all methods but RPBE": {"on_each_member's_sign": {"agree": 3, "disagree": 0}, "on_each_pair's_order": {"agree": 3, "disagree": 0}}, "all methods": {"on_each_member's_sign": {"agree": 3, "disagree": 0}, "on_each_pair's_order": {"agree": 2, "disagree": 0, "too_close_to_tell": 1}}, "r²SCAN+rVV10 against rev-vdW-DF2": {"on_each_member's_sign": {"agree": 3, "disagree": 0}, "on_each_pair's_order": {"agree": 3, "disagree": 0}, "mean_difference": -0.0133, "mean_absolute_difference_as_percent_of_the_mean_size": 7.2, "mean_absolute_difference_in_changes_between_members_as_percent_of_their_mean_size": 19.3}, "optB88-vdW against rev-vdW-DF2": {"on_each_member's_sign": {"agree": 3, "disagree": 0}, "on_each_pair's_order": {"agree": 3, "disagree": 0}, "mean_difference": 0.09, "mean_absolute_difference_as_percent_of_the_mean_size": 12.2, "mean_absolute_difference_in_changes_between_members_as_percent_of_their_mean_size": 8.8}, "RPBE against rev-vdW-DF2": {"on_each_member's_sign": {"agree": 3, "disagree": 0}, "on_each_pair's_order": {"agree": 2, "disagree": 0, "too_close_to_tell": 1}, "mean_difference": 0.433, "mean_absolute_difference_as_percent_of_the_mean_size": 58.8, "mean_absolute_difference_in_changes_between_members_as_percent_of_their_mean_size": 19.3}}}]}